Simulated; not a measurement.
{"formula": "YCoAl", "space_group": "Pnma", "property": "relaxed structure and formation energy", "method": {"name": "r²SCAN", "program": "dft", "known_error": "On magnetic metals in our tests, it missed measured formation enthalpies by 0.08 eV per atom and volumes by 2% on average. Its competing phases and elements may have used any of our builds. Put on one zero, their energies agreed within 0.13 meV per atom in nine of ten, but about one magnetic run in fifty ended in another state."}, "notes": ["A learned potential took the relaxation's first steps, and DFT finished it. No distortion of lower symmetry was looked for, except any that an order of spins or orbitals brings, so the crystal may be unstable against one.", "The hull is built from a list of measured and predicted phases of these elements, in the same method. Most of those were relaxed by a learned potential and then loosely by DFT, which in a few left the potential's cell as it was.", "In our tests the cohesive energies of 22 transition metals missed by 0.4 eV per atom on average, and a compound carries its elements' errors in proportion.", "The states at the Fermi level are averaged over about 0.1 eV.", "The formation energy is relative to hcp Y (ferromagnetic in r²SCAN, unlike the real metal; the moments lower that metal by about 40 meV per Y atom), ferromagnetic fcc Co (lower in r²SCAN than its usual form) and fcc Al.", "r²SCAN puts the magnetic metals Cr, Fe and Co too low in energy beside many of their compounds, so one that has been made can seem unstable, most of all where that element is among its competing phases. In our tests, the formation energies of CoSb, Co₂P, Zr₂Co, HfCo₂, FeGe, FeSi and Cr₃Si lay about 0.1 to 0.2 eV per atom above measured ones, but those of Pt's alloys with Cr or Fe (CrPt₃, FePt, FePt₃ and Fe₃Pt) lay about as far below.", "r²SCAN can give a metal moments that are too large, or that the real one lacks, and can choose the wrong order."], "structure": {"cell": {"a": 7.332, "b": 4.514, "c": 6.668}, "sites": [["Y", "4c", 0.0291, 0.25, 0.1882], ["Co", "4c", 0.3517, 0.25, 0.9345], ["Al", "4c", 0.1861, 0.25, 0.614]], "relaxed_in": "r²SCAN", "before_relaxation": {"source": "a guess, made by putting other elements into another crystal's structure, and relaxing or resizing it with learned potentials", "space_group": "Pnma", "cell": {"a": 7.229, "b": 4.447, "c": 6.717}, "sites": [["Y", "4c", 0.0323, 0.25, 0.19], ["Co", "4c", 0.3568, 0.25, 0.9387], ["Al", "4c", 0.1878, 0.25, 0.6159]]}}, "values": {"formation_energy_eV_per_atom": -0.38, "energy_above_hull_meV_per_atom": 5, "cohesive_energy_eV_per_atom": 4.53, "band_gap_eV": 0.0, "states_at_fermi_level_per_eV_per_atom": 0.69, "unenhanced_sommerfeld_coefficient_mJ_per_K2_per_mol_of_atoms": 1.62, "density_g_per_cm3": 5.26, "volume_Å3_per_atom": 18.39, "magnetic_order": "antiferromagnetic", "kind_of_order_is_decided_in_this_method": true, "net_moment_μB_per_formula_unit": 0.0, "dimensions_of_bonding": 3, "is_polar": false, "nearest_neighbours_Å": {"Co–Al": 2.46, "Y–Co": 2.83}, "neighbours": {"Y": "4 Co (1 at 2.83, 1 at 2.91 and 2 at 2.93 Å), 6 Al at 3.05 to 3.22 Å and 2 Y at 3.40 Å", "Co": "4 Al (1 at 2.46, 1 at 2.47 and 2 at 2.57 Å) and 4 Y (1 at 2.83, 1 at 2.91 and 2 at 2.93 Å)", "Al": "4 Co (1 at 2.46, 1 at 2.47 and 2 at 2.57 Å) and 6 Y at 3.05 to 3.22 Å"}, "shortest_distances_of_other_pairs_Å": {"Co–Co": 3.25, "Al–Al": 3.85}, "lowest_mixture_of_other_formulas": [{"formula": "Y7Co6Al7", "space_group": "P4/mbm", "share_of_atoms": 0.904, "formation_energy_eV_per_atom": -0.397, "structure_is_by_analogy": true}, {"formula": "Y3Co8", "space_group": "Im-3m", "share_of_atoms": 0.062, "formation_energy_eV_per_atom": -0.14, "structure_is_by_analogy": true}, {"formula": "CoAl", "space_group": "Pm-3m", "share_of_atoms": 0.034, "formation_energy_eV_per_atom": -0.537, "structure_is_from": "the Materials Project"}], "energy_above_that_mixture_meV_per_atom": 5}, "notes_on_the_results": {"notes": ["Another structure of this formula, one from OQMD in space group Pnma too but with its atoms arranged differently, lies 32 meV per atom above the crystal.", "The relaxed crystal is itself among the listed phases, one built by analogy with a form of YCoGa."]}, "run_times": {"relaxation_and_ground_state": ["The learned potential PET-OMat, first guess at the structure, which DFT may not use (12 atoms): 7 s on 4 vCPUs (AMD EPYC).", "r²SCAN single point, 8 runs (12 atoms): from 18 s (144 k-points, light settings) to 58 s (144 k-points, spin-polarised, light settings) on 4 vCPUs (Intel Xeon), summing to 5.2 min.", "r²SCAN single point, 12 runs (spin-polarised): from 14 s to 38 s (both of those: 24 atoms, 72 k-points, light settings) on 16 vCPUs (Intel Xeon), summing to 5.1 min.", "r²SCAN relaxation, 2 runs (12 atoms, 200 k-points, spin-polarised): 41 s (8 steps) and 43 s (6 steps) on 16 vCPUs (Intel Xeon).", "r²SCAN single point with band energies (12 atoms, 400 k-points, bands at 294 k-points, spin-polarised): 69 s on 16 vCPUs (Intel Xeon).", "Together these used 2.4 vCPU-hours."]}}